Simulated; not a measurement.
{"formula": "LiTl3Zr2S6", "space_group": "C2/m", "property": "orbital make-up of the electronic states", "method": {"name": "r²SCAN, with Löwdin's projections of the states", "program": "our DFT code", "known_error": "In our tests on 61 crystals, our DFT code and VASP agreed within 0.05 eV on a centre and 1 point on a share nine times in ten, but another choice of orbitals often changes a share by 10 to 60% of itself, and typically moves a centre by 0.1 eV, or by 0.3 for an early metal's d and 0.7 for a metal's p."}, "notes": ["Our DFT code projects the states on free atoms' orbitals, made orthogonal by Löwdin's method, and our own script averages over energy, so counts and shares are approximate.", "A shell's centre is the mean energy of the middle 80% of its filled states, over all its element's atoms, and its marks are the means around their 10% and 90% points. Its count includes its share of the bonds, so a formally empty shell has one too.", "Energies are from the valence-band top, and states are counted down to −17 eV. A shell may have gaps between its marks, so its centre is a mean and needn't be a level. Weight in a distant band can pull a mark far out, and the centre too.", "The shares of the highest filled and the lowest empty state are means over any states that are degenerate with them. Those within 0.3 eV can differ, since a flatter band nearby can outweigh that state.", "The rest of the states lies in shells that aren't named, such as most elements' outer s, or in no orbital, as between the atoms. Most metals' empty p shells aren't projected on, so their neighbours' counts and shares take in part of that weight.", "These states are calculated without spin–orbit coupling, which would split Tl 6p.", "The remaining notes are on the crystal's structure and ground state.", "The gap in r²SCAN is typically 20 to 30% too narrow, by our tests.", "With spin–orbit coupling a gap in r²SCAN is usually too narrow, so it needn't be nearer the real one than the gap without."], "structure": {"cell": {"a": 6.601, "b": 11.454, "c": 7.753, "beta": 106.16}, "sites": [["Li", "2a", 0, 0, 0], ["Tl", "2d", 0, 0.5, 0.5], ["Tl", "4h", 0, 0.1604, 0.5], ["Zr", "4g", 0, 0.3335, 0], ["S", "4i", 0.2856, 0, 0.813], ["S", "8j", 0.241, 0.1765, 0.1955]], "relaxed_in": "r²SCAN", "starting_structure": "a calculated one from the Alexandria database"}, "values": {"filled_shells": {"Tl 6s": {"electrons_per_atom": 1.8, "centre_eV": -4.87, "lower_mark_eV": -6.7, "upper_mark_eV": -1.5}, "Tl 6p": {"electrons_per_atom": 0.9, "centre_eV": null, "lower_mark_eV": null, "upper_mark_eV": -2.0}, "Zr 4d": {"electrons_per_atom": 2.6, "centre_eV": null, "lower_mark_eV": null, "upper_mark_eV": -1.9}, "S 3p": {"electrons_per_atom": 4.7, "centre_eV": -2.79, "lower_mark_eV": -4.7, "upper_mark_eV": -1.3}}, "shares_within_0.3_eV_of_the_valence_band_top_percent": {"S 3p": 77, "Tl 6s": 18, "Zr 4d": 2, "Tl 6p": 2, "the rest": 2}, "shares_within_0.3_eV_of_the_conduction_band_bottom_percent": {"Zr 4d": 61, "Tl 6p": 20, "S 3p": 11, "Tl 6s": 1, "the rest": 8}, "shares_of_the_highest_filled_state_percent": {"S 3p": 79, "Tl 6s": 18, "Tl 6p": 1, "the rest": 2}, "shares_of_the_lowest_empty_state_percent": {"Tl 6p": 67, "S 3p": 18, "Zr 4d": 3, "the rest": 12}}, "ground_state": {"method": "r²SCAN", "program": "our DFT code", "energy_above_hull_meV_per_atom": 9, "magnetic_order": "none"}, "notes_on_the_results": {"notes": ["Part of Tl 6p lies far down, among the s bands, which pull its lower mark down to −12.8 eV, and can pull its centre too, which comes out at −5.62 eV, so neither is given as a value.", "Part of Zr 4d lies far down, among the s bands, which pull its lower mark down to −10.6 eV, and can pull its centre too, which comes out at −3.83 eV, so neither is given as a value."]}, "run_times": {"this_property": ["Our DFT code, r²SCAN single point with density of states (12 atoms, 100 k-points, 800-point k-mesh for the density of states): 44 s on 16 vCPUs (Intel Xeon)."]}}